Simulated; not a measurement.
{"material": "amorphous Al₀.₆Ga₀.₄O₁.₅ on 4H-SiC", "family": "amorphous insulators on GaN and silicon carbide", "design": {"channel": "4H-SiC", "host": "Al", "guest": "Ga", "share": 0.4, "nitrogen": 0}, "what": "one periodic stack of amorphous Al₀.₆Ga₀.₄O₁.₅ and 4H-SiC(0001), with two interfaces", "formula": "Al28Ga18C120H24O81Si120", "method": "Quenched from the melt with the learned potential PET-MAD, and partly relaxed in r²SCAN with the channel's inner planes held. The barriers use this stack's line-up, HSE06 edges for the channel, and dielectric-dependent PBE0 edges for the vibrating glass. The channel is two mirrored halves, whose backs are capped with hydrogen and face each other across a gap.", "check_against_measurements": {"summary": "Barriers for holes were compared with 18 photoemission values from three groups, mostly of simple oxides on GaN. A change of insulator within one group's values was 0.63 eV off, against 1.03 eV for predicting no change, but among the metal oxides alone it was hardly better than predicting no change. Barriers for electrons failed the same check (1.6 eV off, no better than no change), and oxynitrides, the interface's own dipole and the other properties are unchecked.", "properties": {"barrier for holes": {"bar": "missed, with an error in a change of 0.63 eV, where 0.5 was allowed and predicting no change gives 1.03", "least_change_taken_as_resolved": "0.65 eV"}}, "failed": {"barrier for electrons": "an error in a change of 1.63 eV, against a bar of 0.50 and 1.60 for predicting no change"}}, "known_limit": "Against 12 measured cases on GaN and SiC, ten of this method's conduction edges were within about 0.8 eV, as often high as low. MgO's was about 3 eV too low, and that of an oxide of Al and Ti 1.5 eV too high. So a change in the barrier for electrons between insulators was no better than predicting none.", "caveats": ["By our own rule, a cell is partly crystallised if its cations' strongest Bragg peak is over half a perfect crystal's. Glassy ones have 0.15 to 0.4 of it, and some lie between.", "The hybrid's gaps of these glasses can miss those of real films by about 2 eV either way. Silica's is 9.9 eV against a measured 8.9 (Afanas'ev and Stesmans, 2000), and MgO's barriers on GaN are 2.3 eV for holes and 0.1 for electrons, against a measured 1.2 and 2.8 (Supardan and colleagues, 2019)."], "against_photoemission": "This very pair wasn't compared. In the check's Al₂O₃ on 4H-SiC, the insulator's conduction edge over the channel's valence edge is 0.82 eV below one group's measured value, and the barrier for holes is 0.71 eV above one group's measured value. This design may miss by another amount.", "quench_ps": 13.8, "partly_crystallised": false, "strongest_bragg_peak_of_the_cations": 0.248, "barriers_ev": {"electrons": 0.148, "holes": 2.799}, "r2scan_gap_at_one_k_point_ev": 2.157, "largest_force_left_ev_angstrom": 0.04, "structure_from_learned_potential": {"lattice_angstrom": [[9.228, 5.328, 0.0], [-9.228, 5.328, 0.0], [0.0, 0.0, 44.514]], "sites_fractional": [["Si", 0.9972, 0.4965, 0.6167], ["Si", 0.1662, 0.8371, 0.6165], ["Si", 0.9974, 0.9996, 0.6141], ["Si", 0.164, 0.3312, 0.6155], ["Si", 0.3365, 0.667, 0.6162], ["Si", 0.3312, 0.1665, 0.6151], ["Si", 0.4971, 0.4991, 0.6164], ["Si", 0.6669, 0.8387, 0.6159], ["Si", 0.4959, 0.9969, 0.6161], ["Si", 0.6656, 0.3352, 0.6157], ["Si", 0.8351, 0.6662, 0.6158], ["Si", 0.836, 0.1673, 0.6163], ["C", 0.1662, 0.6672, 0.6037], ["C", 0.3325, 0.0009, 0.6015], ["C", 0.1657, 0.1665, 0.6011], ["C", 0.3312, 0.4988, 0.6017], ["C", 0.4993, 0.8337, 0.601], ["C", 0.4984, 0.3333, 0.6016], ["C", 0.6664, 0.6679, 0.6031], ["C", 0.8327, 0.0014, 0.6006], ["C", 0.6662, 0.166, 0.6032], ["C", 0.8333, 0.4996, 0.6014], ["C", 0.9995, 0.8333, 0.6012], ["C", 0.9997, 0.3335, 0.6014], ["Si", 0.1665, 0.6667, 0.56], ["Si", 0.3331, 0.0, 0.5591], ["Si", 0.1666, 0.1668, 0.5588], ["Si", 0.3329, 0.4998, 0.5593], ["Si", 0.4999, 0.8334, 0.5591], ["Si", 0.4997, 0.3334, 0.5592], ["Si", 0.6665, 0.6669, 0.5598], ["Si", 0.8329, 0.0003, 0.5588], ["Si", 0.6666, 0.1664, 0.5598], ["Si", 0.8334, 0.4999, 0.5592], ["Si", 0.9999, 0.8331, 0.559], ["Si", 0.9998, 0.3334, 0.5591], ["C", 0.1667, 0.5, 0.545], ["C", 0.3333, 0.8333, 0.545], ["C", 0.1667, 1.0, 0.545], ["C", 0.3333, 0.3333, 0.545], ["C", 0.5, 0.6667, 0.545], ["C", 0.5, 0.1667, 0.545], ["C", 0.6667, 0.5, 0.545], ["C", 0.8333, 0.8333, 0.545], ["C", 0.6667, 1.0, 0.545], ["C", 0.8333, 0.3333, 0.545], ["C", 0.0, 0.6667, 0.545], ["C", 0.0, 0.1667, 0.545], ["Si", 0.1667, 0.5, 0.5025], ["Si", 0.3333, 0.8333, 0.5025], ["Si", 0.1667, 1.0, 0.5025], ["Si", 0.3333, 0.3333, 0.5025], ["Si", 0.5, 0.6667, 0.5025], ["Si", 0.5, 0.1667, 0.5025], ["Si", 0.6667, 0.5, 0.5025], ["Si", 0.8333, 0.8333, 0.5025], ["Si", 0.6667, 1.0, 0.5025], ["Si", 0.8333, 0.3333, 0.5025], ["Si", 0.0, 0.6667, 0.5025], ["Si", 0.0, 0.1667, 0.5025], ["C", 0.1667, 0.6667, 0.4883], ["C", 0.3333, 0.0, 0.4883], ["C", 0.1667, 0.1667, 0.4883], ["C", 0.3333, 0.5, 0.4883], ["C", 0.5, 0.8333, 0.4883], ["C", 0.5, 0.3333, 0.4883], ["C", 0.6667, 0.6667, 0.4883], ["C", 0.8333, 0.0, 0.4883], ["C", 0.6667, 0.1667, 0.4883], ["C", 0.8333, 0.5, 0.4883], ["C", 0.0, 0.8333, 0.4883], ["C", 0.0, 0.3333, 0.4883], ["Si", 0.1667, 0.6667, 0.4459], ["Si", 0.3333, 0.0, 0.4459], ["Si", 0.1667, 0.1667, 0.4459], ["Si", 0.3333, 0.5, 0.4459], ["Si", 0.5, 0.8333, 0.4459], ["Si", 0.5, 0.3333, 0.4459], ["Si", 0.6667, 0.6667, 0.4459], ["Si", 0.8333, 0.0, 0.4459], ["Si", 0.6667, 0.1667, 0.4459], ["Si", 0.8333, 0.5, 0.4459], ["Si", 0.0, 0.8333, 0.4459], ["Si", 0.0, 0.3333, 0.4459], ["C", 1.0, 0.5, 0.4319], ["C", 0.1667, 0.8333, 0.4319], ["C", 0.0, 0.0, 0.4319], ["C", 0.1667, 0.3333, 0.4319], ["C", 0.3333, 0.6667, 0.4319], ["C", 0.3333, 0.1667, 0.4319], ["C", 0.5, 0.5, 0.4319], ["C", 0.6667, 0.8333, 0.4319], ["C", 0.5, 1.0, 0.4319], ["C", 0.6667, 0.3333, 0.4319], ["C", 0.8333, 0.6667, 0.4319], ["C", 0.8333, 0.1667, 0.4319], ["Si", 1.0, 0.5, 0.3894], ["Si", 0.1667, 0.8333, 0.3894], ["Si", 0.0, 0.0, 0.3894], ["Si", 0.1667, 0.3333, 0.3894], ["Si", 0.3333, 0.6667, 0.3894], ["Si", 0.3333, 0.1667, 0.3894], ["Si", 0.5, 0.5, 0.3894], ["Si", 0.6667, 0.8333, 0.3894], ["Si", 0.5, 1.0, 0.3894], ["Si", 0.6667, 0.3333, 0.3894], ["Si", 0.8333, 0.6667, 0.3894], ["Si", 0.8333, 0.1667, 0.3894], ["C", 0.1667, 0.6667, 0.3752], ["C", 0.3333, 0.0, 0.3752], ["C", 0.1667, 0.1667, 0.3752], ["C", 0.3333, 0.5, 0.3752], ["C", 0.5, 0.8333, 0.3752], ["C", 0.5, 0.3333, 0.3752], ["C", 0.6667, 0.6667, 0.3752], ["C", 0.8333, 0.0, 0.3752], ["C", 0.6667, 0.1667, 0.3752], ["C", 0.8333, 0.5, 0.3752], ["C", 0.0, 0.8333, 0.3752], ["C", 0.0, 0.3333, 0.3752], ["H", 0.1667, 0.6667, 0.3512], ["H", 0.3333, 0.0, 0.3512], ["H", 0.1667, 0.1667, 0.3512], ["H", 0.3333, 0.5, 0.3512], ["H", 0.5, 0.8333, 0.3512], ["H", 0.5, 0.3333, 0.3512], ["H", 0.6667, 0.6667, 0.3512], ["H", 0.8333, 0.0, 0.3512], ["H", 0.6667, 0.1667, 0.3512], ["H", 0.8333, 0.5, 0.3512], ["H", 0.0, 0.8333, 0.3512], ["H", 0.0, 0.3333, 0.3512], ["Si", 0.999, 0.503, 0.0006], ["Si", 0.17, 0.8406, 0.0013], ["Si", 0.0039, 0.0107, 0.9994], ["Si", 0.1634, 0.3382, 0.9987], ["Si", 0.3313, 0.6727, 0.9981], ["Si", 0.3361, 0.1737, 0.0009], ["Si", 0.5096, 0.5066, 0.9991], ["Si", 0.6698, 0.8342, 0.9991], ["Si", 0.5016, 0.0029, 0.0004], ["Si", 0.668, 0.3332, 0.0026], ["Si", 0.839, 0.6746, 0.002], ["Si", 0.8312, 0.1688, 0.9998], ["C", 0.167, 0.6712, 0.0144], ["C", 0.3362, 0.0062, 0.0144], ["C", 0.17, 0.1747, 0.014], ["C", 0.3364, 0.5048, 0.0109], ["C", 0.5007, 0.8345, 0.013], ["C", 0.5019, 0.3383, 0.0143], ["C", 0.6696, 0.6698, 0.0149], ["C", 0.8343, 0.0034, 0.0134], ["C", 0.6675, 0.167, 0.0154], ["C", 0.8338, 0.5038, 0.0146], ["C", 0.0047, 0.8427, 0.0144], ["C", 0.9984, 0.3353, 0.0144], ["Si", 0.167, 0.6675, 0.0566], ["Si", 0.3338, 0.001, 0.0568], ["Si", 0.167, 0.1682, 0.0565], ["Si", 0.3339, 0.5009, 0.0555], ["Si", 0.4999, 0.8331, 0.056], ["Si", 0.5, 0.3344, 0.0569], ["Si", 0.6667, 0.6669, 0.0569], ["Si", 0.8334, 0.0005, 0.0562], ["Si", 0.6671, 0.1662, 0.0572], ["Si", 0.8336, 0.5006, 0.0569], ["Si", 0.0009, 0.8354, 0.0568], ["Si", 0.9996, 0.3332, 0.0565], ["C", 0.1667, 0.5, 0.0706], ["C", 0.3333, 0.8333, 0.0706], ["C", 0.1667, 1.0, 0.0706], ["C", 0.3333, 0.3333, 0.0706], ["C", 0.5, 0.6667, 0.0706], ["C", 0.5, 0.1667, 0.0706], ["C", 0.6667, 0.5, 0.0706], ["C", 0.8333, 0.8333, 0.0706], ["C", 0.6667, 1.0, 0.0706], ["C", 0.8333, 0.3333, 0.0706], ["C", 0.0, 0.6667, 0.0706], ["C", 0.0, 0.1667, 0.0706], ["Si", 0.1667, 0.5, 0.1131], ["Si", 0.3333, 0.8333, 0.1131], ["Si", 0.1667, 1.0, 0.1131], ["Si", 0.3333, 0.3333, 0.1131], ["Si", 0.5, 0.6667, 0.1131], ["Si", 0.5, 0.1667, 0.1131], ["Si", 0.6667, 0.5, 0.1131], ["Si", 0.8333, 0.8333, 0.1131], ["Si", 0.6667, 1.0, 0.1131], ["Si", 0.8333, 0.3333, 0.1131], ["Si", 0.0, 0.6667, 0.1131], ["Si", 0.0, 0.1667, 0.1131], ["C", 0.1667, 0.6667, 0.1273], ["C", 0.3333, 0.0, 0.1273], ["C", 0.1667, 0.1667, 0.1273], ["C", 0.3333, 0.5, 0.1273], ["C", 0.5, 0.8333, 0.1273], ["C", 0.5, 0.3333, 0.1273], ["C", 0.6667, 0.6667, 0.1273], ["C", 0.8333, 0.0, 0.1273], ["C", 0.6667, 0.1667, 0.1273], ["C", 0.8333, 0.5, 0.1273], ["C", 0.0, 0.8333, 0.1273], ["C", 0.0, 0.3333, 0.1273], ["Si", 0.1667, 0.6667, 0.1697], ["Si", 0.3333, 0.0, 0.1697], ["Si", 0.1667, 0.1667, 0.1697], ["Si", 0.3333, 0.5, 0.1697], ["Si", 0.5, 0.8333, 0.1697], ["Si", 0.5, 0.3333, 0.1697], ["Si", 0.6667, 0.6667, 0.1697], ["Si", 0.8333, 0.0, 0.1697], ["Si", 0.6667, 0.1667, 0.1697], ["Si", 0.8333, 0.5, 0.1697], ["Si", 0.0, 0.8333, 0.1697], ["Si", 0.0, 0.3333, 0.1697], ["C", 1.0, 0.5, 0.1837], ["C", 0.1667, 0.8333, 0.1837], ["C", 0.0, 0.0, 0.1837], ["C", 0.1667, 0.3333, 0.1837], ["C", 0.3333, 0.6667, 0.1837], ["C", 0.3333, 0.1667, 0.1837], ["C", 0.5, 0.5, 0.1837], ["C", 0.6667, 0.8333, 0.1837], ["C", 0.5, 1.0, 0.1837], ["C", 0.6667, 0.3333, 0.1837], ["C", 0.8333, 0.6667, 0.1837], ["C", 0.8333, 0.1667, 0.1837], ["Si", 1.0, 0.5, 0.2263], ["Si", 0.1667, 0.8333, 0.2263], ["Si", 0.0, 0.0, 0.2263], ["Si", 0.1667, 0.3333, 0.2263], ["Si", 0.3333, 0.6667, 0.2263], ["Si", 0.3333, 0.1667, 0.2263], ["Si", 0.5, 0.5, 0.2263], ["Si", 0.6667, 0.8333, 0.2263], ["Si", 0.5, 1.0, 0.2263], ["Si", 0.6667, 0.3333, 0.2263], ["Si", 0.8333, 0.6667, 0.2263], ["Si", 0.8333, 0.1667, 0.2263], ["C", 0.1667, 0.6667, 0.2404], ["C", 0.3333, 0.0, 0.2404], ["C", 0.1667, 0.1667, 0.2404], ["C", 0.3333, 0.5, 0.2404], ["C", 0.5, 0.8333, 0.2404], ["C", 0.5, 0.3333, 0.2404], ["C", 0.6667, 0.6667, 0.2404], ["C", 0.8333, 0.0, 0.2404], ["C", 0.6667, 0.1667, 0.2404], ["C", 0.8333, 0.5, 0.2404], ["C", 0.0, 0.8333, 0.2404], ["C", 0.0, 0.3333, 0.2404], ["H", 0.1667, 0.6667, 0.2645], ["H", 0.3333, 0.0, 0.2645], ["H", 0.1667, 0.1667, 0.2645], ["H", 0.3333, 0.5, 0.2645], ["H", 0.5, 0.8333, 0.2645], ["H", 0.5, 0.3333, 0.2645], ["H", 0.6667, 0.6667, 0.2645], ["H", 0.8333, 0.0, 0.2645], ["H", 0.6667, 0.1667, 0.2645], ["H", 0.8333, 0.5, 0.2645], ["H", 0.0, 0.8333, 0.2645], ["H", 0.0, 0.3333, 0.2645], ["Ga", 0.9802, 0.6983, 0.9347], ["O", 0.7864, 0.5185, 0.7537], ["O", 0.1615, 0.1384, 0.751], ["O", 0.6627, 0.8212, 0.8052], ["O", 0.3073, 0.6756, 0.9614], ["O", 0.5695, 0.1389, 0.8629], ["Ga", 0.3089, 0.3101, 0.7704], ["Al", 0.4915, 0.838, 0.6765], ["O", 0.6139, 0.733, 0.9087], ["Al", 0.9804, 0.555, 0.8339], ["Al", 0.2303, 0.8045, 0.8269], ["O", 0.5427, 0.8453, 0.7574], ["O", 0.281, 0.5079, 0.9118], ["Ga", 0.6496, 0.3273, 0.77], ["O", 0.0638, 0.0246, 0.8585], ["O", 0.98, 0.4715, 0.6534], ["O", 0.5524, 0.2694, 0.807], ["Al", 0.1339, 0.5067, 0.9384], ["Al", 0.6501, 0.4452, 0.8229], ["O", 0.4329, 0.3509, 0.9049], ["Al", 0.6952, 0.9287, 0.9009], ["O", 0.1729, 0.4924, 0.6976], ["Al", 0.4373, 0.0883, 0.8293], ["Ga", 0.1438, 0.9959, 0.7795], ["Al", 0.7047, 0.0841, 0.838], ["Ga", 0.5382, 0.6611, 0.7818], ["O", 0.6108, 0.2691, 0.915], ["Ga", 0.8288, 0.49, 0.679], ["O", 0.021, 0.8569, 0.7498], ["O", 0.1716, 0.603, 0.8283], ["O", 0.9895, 0.9989, 0.6509], ["Al", 0.8365, 0.0068, 0.675], ["O", 0.6392, 0.4392, 0.8626], ["O", 0.1368, 0.3415, 0.9619], ["O", 0.6322, 0.0442, 0.9111], ["Al", 0.9693, 0.6705, 0.7432], ["O", 0.1529, 0.3182, 0.6527], ["Al", 0.9716, 0.8574, 0.8383], ["O", 0.4713, 0.9752, 0.6527], ["O", 0.0471, 0.7468, 0.835], ["O", 0.4975, 0.3716, 0.756], ["O", 0.1539, 0.0104, 0.6963], ["O", 0.8392, 0.3277, 0.6989], ["O", 0.5034, 0.0067, 0.9638], ["O", 0.4835, 0.4858, 0.653], ["O", 0.3341, 0.3385, 0.6967], ["O", 0.8113, 0.7411, 0.8584], ["Ga", 0.8955, 0.3402, 0.8852], ["Ga", 0.638, 0.7365, 0.8423], ["Al", 0.6474, 0.1544, 0.9422], ["O", 0.2693, 0.9584, 0.803], ["Ga", 0.2902, 0.513, 0.8302], ["O", 0.9722, 0.9303, 0.8038], ["Ga", 0.3617, 0.5245, 0.6826], ["O", 0.6364, 0.6721, 0.7469], ["Al", 0.6917, 0.682, 0.9412], ["O", 0.6583, 0.4728, 0.6994], ["O", 0.7898, 0.6167, 0.9159], ["O", 0.9213, 0.5196, 0.8729], ["O", 0.8485, 0.6926, 0.9653], ["O", 0.7967, 0.1043, 0.8006], ["O", 0.4844, 0.153, 0.6963], ["O", 0.1789, 0.8566, 0.9639], ["O", 0.0234, 0.0437, 0.9631], ["Al", 0.27, 0.3492, 0.8975], ["O", 0.825, 0.4832, 0.8133], ["O", 0.3443, 0.1862, 0.9629], ["Al", 0.7928, 0.5833, 0.8782], ["O", 0.3425, 0.9102, 0.8548], ["O", 0.8554, 0.6655, 0.6525], ["O", 0.8559, 0.1674, 0.6532], ["O", 0.6669, 0.9879, 0.7003], ["Al", 0.3007, 0.8182, 0.9358], ["O", 0.0437, 0.886, 0.9164], ["Ga", 0.8362, 0.9657, 0.7876], ["O", 0.5457, 0.5106, 0.9612], ["Ga", 0.4964, 0.3291, 0.6783], ["O", 0.3684, 0.1822, 0.8547], ["O", 0.2303, 0.1954, 0.8039], ["O", 0.8362, 0.9712, 0.7471], ["Ga", 0.2051, 0.029, 0.9386], ["O", 0.405, 0.8055, 0.905], ["O", 0.82, 0.1645, 0.9621], ["Al", 0.6543, 0.8343, 0.7272], ["O", 0.1665, 0.859, 0.6532], ["O", 0.5942, 0.5694, 0.8149], ["O", 0.6632, 0.3503, 0.6522], ["O", 0.8583, 0.8744, 0.6989], ["O", 0.3379, 0.9924, 0.917], ["O", 0.5413, 0.014, 0.8137], ["Al", 0.1755, 0.183, 0.6785], ["O", 0.363, 0.6728, 0.6526], ["Al", 0.5215, 0.2715, 0.8803], ["Ga", 0.6164, 0.0183, 0.7767], ["Ga", 0.6603, 0.1631, 0.7079], ["O", 0.6711, 0.8692, 0.6522], ["O", 0.3419, 0.4995, 0.7897], ["O", 0.1164, 0.6479, 0.7503], ["Ga", 0.1877, 0.6626, 0.713], ["O", 0.6805, 0.9247, 0.8608], ["O", 0.6456, 0.1721, 0.7514], ["O", 0.2281, 0.3478, 0.8572], ["Al", 0.4297, 0.6629, 0.8962], ["O", 0.0073, 0.1596, 0.6972], ["O", 0.4421, 0.637, 0.8566], ["O", 0.9939, 0.3376, 0.9176], ["O", 0.1265, 0.6658, 0.9215], ["O", 0.5016, 0.7057, 0.7009], ["O", 0.3233, 0.1645, 0.6528], ["Al", 0.3218, 0.9902, 0.6798], ["O", 0.8616, 0.234, 0.8535], ["O", 0.3324, 0.8393, 0.6981], ["O", 0.1466, 0.1781, 0.9137], ["O", 0.6545, 0.3087, 0.9663], ["O", 0.6761, 0.8139, 0.9634], ["O", 0.8757, 0.0267, 0.9121], ["Al", 0.986, 0.1783, 0.94], ["Al", 0.2167, 0.1867, 0.8421], ["Al", 0.0012, 0.3321, 0.6794], ["O", 0.9986, 0.5069, 0.9645], ["Al", 0.0032, 0.0035, 0.7266], ["O", 0.9761, 0.6635, 0.7019], ["Ga", 0.5176, 0.3365, 0.9413], ["Al", 0.0167, 0.0115, 0.8966], ["Ga", 0.99, 0.8275, 0.6772], ["Al", 0.4537, 0.9789, 0.8877], ["Al", 0.6379, 0.5194, 0.7352]]}, "structure_after_r2scan": {"lattice_angstrom": [[9.228, 5.328, 0.0], [-9.228, 5.328, 0.0], [0.0, 0.0, 44.514]], "sites_fractional": [["Si", 0.9966, 0.4947, 0.6164], ["Si", 0.1656, 0.835, 0.6162], ["Si", 0.9976, 0.9984, 0.6138], ["Si", 0.1637, 0.3297, 0.6152], ["Si", 0.3364, 0.6653, 0.616], ["Si", 0.3313, 0.1647, 0.6149], ["Si", 0.4969, 0.4974, 0.6164], ["Si", 0.6665, 0.8368, 0.6155], ["Si", 0.4952, 0.9948, 0.6159], ["Si", 0.6651, 0.3337, 0.6156], ["Si", 0.8344, 0.6643, 0.6157], ["Si", 0.8356, 0.1656, 0.616], ["C", 0.166, 0.6656, 0.6037], ["C", 0.3322, 0.9993, 0.6013], ["C", 0.166, 0.1652, 0.601], ["C", 0.331, 0.4972, 0.6017], ["C", 0.499, 0.8322, 0.6009], ["C", 0.4982, 0.3318, 0.6015], ["C", 0.6659, 0.6662, 0.6031], ["C", 0.8327, 0.9998, 0.6005], ["C", 0.6656, 0.1646, 0.6033], ["C", 0.8328, 0.498, 0.6013], ["C", 0.9989, 0.8317, 0.6012], ["C", 0.9995, 0.3321, 0.6012], ["Si", 0.1664, 0.6664, 0.56], ["Si", 0.3331, 0.9998, 0.5591], ["Si", 0.1667, 0.1666, 0.5588], ["Si", 0.3328, 0.4994, 0.5593], ["Si", 0.4998, 0.8332, 0.559], ["Si", 0.4996, 0.3331, 0.5592], ["Si", 0.6664, 0.6666, 0.5598], ["Si", 0.833, 0.0, 0.5588], ["Si", 0.6665, 0.166, 0.5598], ["Si", 0.8333, 0.4996, 0.5592], ["Si", 0.9997, 0.8328, 0.559], ["Si", 0.9999, 0.3331, 0.5591], ["C", 0.1667, 0.5, 0.545], ["C", 0.3333, 0.8333, 0.545], ["C", 0.1667, 1.0, 0.545], ["C", 0.3333, 0.3333, 0.545], ["C", 0.5, 0.6667, 0.545], ["C", 0.5, 0.1667, 0.545], ["C", 0.6667, 0.5, 0.545], ["C", 0.8333, 0.8333, 0.545], ["C", 0.6667, 1.0, 0.545], ["C", 0.8333, 0.3333, 0.545], ["C", 0.0, 0.6667, 0.545], ["C", 0.0, 0.1667, 0.545], ["Si", 0.1667, 0.5, 0.5025], ["Si", 0.3333, 0.8333, 0.5025], ["Si", 0.1667, 1.0, 0.5025], ["Si", 0.3333, 0.3333, 0.5025], ["Si", 0.5, 0.6667, 0.5025], ["Si", 0.5, 0.1667, 0.5025], ["Si", 0.6667, 0.5, 0.5025], ["Si", 0.8333, 0.8333, 0.5025], ["Si", 0.6667, 1.0, 0.5025], ["Si", 0.8333, 0.3333, 0.5025], ["Si", 0.0, 0.6667, 0.5025], ["Si", 0.0, 0.1667, 0.5025], ["C", 0.1667, 0.6667, 0.4883], ["C", 0.3333, 0.0, 0.4883], ["C", 0.1667, 0.1667, 0.4883], ["C", 0.3333, 0.5, 0.4883], ["C", 0.5, 0.8333, 0.4883], ["C", 0.5, 0.3333, 0.4883], ["C", 0.6667, 0.6667, 0.4883], ["C", 0.8333, 0.0, 0.4883], ["C", 0.6667, 0.1667, 0.4883], ["C", 0.8333, 0.5, 0.4883], ["C", 0.0, 0.8333, 0.4883], ["C", 0.0, 0.3333, 0.4883], ["Si", 0.1667, 0.6667, 0.4459], ["Si", 0.3333, 0.0, 0.4459], ["Si", 0.1667, 0.1667, 0.4459], ["Si", 0.3333, 0.5, 0.4459], ["Si", 0.5, 0.8333, 0.4459], ["Si", 0.5, 0.3333, 0.4459], ["Si", 0.6667, 0.6667, 0.4459], ["Si", 0.8333, 0.0, 0.4459], ["Si", 0.6667, 0.1667, 0.4459], ["Si", 0.8333, 0.5, 0.4459], ["Si", 0.0, 0.8333, 0.4459], ["Si", 0.0, 0.3333, 0.4459], ["C", 1.0, 0.5, 0.4319], ["C", 0.1667, 0.8333, 0.4319], ["C", 0.0, 0.0, 0.4319], ["C", 0.1667, 0.3333, 0.4319], ["C", 0.3333, 0.6667, 0.4319], ["C", 0.3333, 0.1667, 0.4319], ["C", 0.5, 0.5, 0.4319], ["C", 0.6667, 0.8333, 0.4319], ["C", 0.5, 1.0, 0.4319], ["C", 0.6667, 0.3333, 0.4319], ["C", 0.8333, 0.6667, 0.4319], ["C", 0.8333, 0.1667, 0.4319], ["Si", 1.0, 0.5, 0.3894], ["Si", 0.1667, 0.8333, 0.3894], ["Si", 0.0, 0.0, 0.3894], ["Si", 0.1667, 0.3333, 0.3894], ["Si", 0.3333, 0.6667, 0.3894], ["Si", 0.3333, 0.1667, 0.3894], ["Si", 0.5, 0.5, 0.3894], ["Si", 0.6667, 0.8333, 0.3894], ["Si", 0.5, 1.0, 0.3894], ["Si", 0.6667, 0.3333, 0.3894], ["Si", 0.8333, 0.6667, 0.3894], ["Si", 0.8333, 0.1667, 0.3894], ["C", 0.1667, 0.6667, 0.3752], ["C", 0.3333, 0.0, 0.3752], ["C", 0.1667, 0.1667, 0.3752], ["C", 0.3333, 0.5, 0.3752], ["C", 0.5, 0.8333, 0.3752], ["C", 0.5, 0.3333, 0.3752], ["C", 0.6667, 0.6667, 0.3752], ["C", 0.8333, 0.0, 0.3752], ["C", 0.6667, 0.1667, 0.3752], ["C", 0.8333, 0.5, 0.3752], ["C", 0.0, 0.8333, 0.3752], ["C", 0.0, 0.3333, 0.3752], ["H", 0.1667, 0.6667, 0.3512], ["H", 0.3333, 0.0, 0.3512], ["H", 0.1667, 0.1667, 0.3512], ["H", 0.3333, 0.5, 0.3512], ["H", 0.5, 0.8333, 0.3512], ["H", 0.5, 0.3333, 0.3512], ["H", 0.6667, 0.6667, 0.3512], ["H", 0.8333, 0.0, 0.3512], ["H", 0.6667, 0.1667, 0.3512], ["H", 0.8333, 0.5, 0.3512], ["H", 0.0, 0.8333, 0.3512], ["H", 0.0, 0.3333, 0.3512], ["Si", 0.9973, 0.4997, 0.0004], ["Si", 0.1688, 0.8362, 0.0013], ["Si", 0.0022, 0.0063, 0.9995], ["Si", 0.1617, 0.3341, 0.9985], ["Si", 0.33, 0.6684, 0.9981], ["Si", 0.3346, 0.1692, 0.0006], ["Si", 0.5078, 0.5021, 0.999], ["Si", 0.6684, 0.8303, 0.9989], ["Si", 0.5003, 0.9994, 0.0003], ["Si", 0.6671, 0.3299, 0.0023], ["Si", 0.8376, 0.6712, 0.002], ["Si", 0.83, 0.1649, 0.9998], ["C", 0.1658, 0.6675, 0.0143], ["C", 0.3348, 0.0026, 0.0143], ["C", 0.1689, 0.1713, 0.0137], ["C", 0.3352, 0.5011, 0.0107], ["C", 0.4997, 0.8313, 0.0128], ["C", 0.5007, 0.3345, 0.0141], ["C", 0.6682, 0.6664, 0.0148], ["C", 0.8329, 0.9999, 0.0134], ["C", 0.6667, 0.1643, 0.0152], ["C", 0.8326, 0.5007, 0.0145], ["C", 0.0037, 0.8392, 0.0143], ["C", 0.9974, 0.3325, 0.0141], ["Si", 0.1667, 0.6668, 0.0565], ["Si", 0.3336, 0.0004, 0.0567], ["Si", 0.1669, 0.1677, 0.0563], ["Si", 0.3337, 0.5002, 0.0554], ["Si", 0.4998, 0.8326, 0.0559], ["Si", 0.4997, 0.3337, 0.0567], ["Si", 0.6664, 0.6663, 0.0568], ["Si", 0.8331, 0.9999, 0.0561], ["Si", 0.667, 0.1657, 0.057], ["Si", 0.8333, 0.5, 0.0568], ["Si", 0.0008, 0.8349, 0.0567], ["Si", 0.9992, 0.3327, 0.0564], ["C", 0.1667, 0.5, 0.0706], ["C", 0.3333, 0.8333, 0.0706], ["C", 0.1667, 1.0, 0.0706], ["C", 0.3333, 0.3333, 0.0706], ["C", 0.5, 0.6667, 0.0706], ["C", 0.5, 0.1667, 0.0706], ["C", 0.6667, 0.5, 0.0706], ["C", 0.8333, 0.8333, 0.0706], ["C", 0.6667, 1.0, 0.0706], ["C", 0.8333, 0.3333, 0.0706], ["C", 0.0, 0.6667, 0.0706], ["C", 0.0, 0.1667, 0.0706], ["Si", 0.1667, 0.5, 0.1131], ["Si", 0.3333, 0.8333, 0.1131], ["Si", 0.1667, 1.0, 0.1131], ["Si", 0.3333, 0.3333, 0.1131], ["Si", 0.5, 0.6667, 0.1131], ["Si", 0.5, 0.1667, 0.1131], ["Si", 0.6667, 0.5, 0.1131], ["Si", 0.8333, 0.8333, 0.1131], ["Si", 0.6667, 1.0, 0.1131], ["Si", 0.8333, 0.3333, 0.1131], ["Si", 0.0, 0.6667, 0.1131], ["Si", 0.0, 0.1667, 0.1131], ["C", 0.1667, 0.6667, 0.1273], ["C", 0.3333, 0.0, 0.1273], ["C", 0.1667, 0.1667, 0.1273], ["C", 0.3333, 0.5, 0.1273], ["C", 0.5, 0.8333, 0.1273], ["C", 0.5, 0.3333, 0.1273], ["C", 0.6667, 0.6667, 0.1273], ["C", 0.8333, 0.0, 0.1273], ["C", 0.6667, 0.1667, 0.1273], ["C", 0.8333, 0.5, 0.1273], ["C", 0.0, 0.8333, 0.1273], ["C", 0.0, 0.3333, 0.1273], ["Si", 0.1667, 0.6667, 0.1697], ["Si", 0.3333, 0.0, 0.1697], ["Si", 0.1667, 0.1667, 0.1697], ["Si", 0.3333, 0.5, 0.1697], ["Si", 0.5, 0.8333, 0.1697], ["Si", 0.5, 0.3333, 0.1697], ["Si", 0.6667, 0.6667, 0.1697], ["Si", 0.8333, 0.0, 0.1697], ["Si", 0.6667, 0.1667, 0.1697], ["Si", 0.8333, 0.5, 0.1697], ["Si", 0.0, 0.8333, 0.1697], ["Si", 0.0, 0.3333, 0.1697], ["C", 1.0, 0.5, 0.1837], ["C", 0.1667, 0.8333, 0.1837], ["C", 0.0, 0.0, 0.1837], ["C", 0.1667, 0.3333, 0.1837], ["C", 0.3333, 0.6667, 0.1837], ["C", 0.3333, 0.1667, 0.1837], ["C", 0.5, 0.5, 0.1837], ["C", 0.6667, 0.8333, 0.1837], ["C", 0.5, 1.0, 0.1837], ["C", 0.6667, 0.3333, 0.1837], ["C", 0.8333, 0.6667, 0.1837], ["C", 0.8333, 0.1667, 0.1837], ["Si", 1.0, 0.5, 0.2263], ["Si", 0.1667, 0.8333, 0.2263], ["Si", 0.0, 0.0, 0.2263], ["Si", 0.1667, 0.3333, 0.2263], ["Si", 0.3333, 0.6667, 0.2263], ["Si", 0.3333, 0.1667, 0.2263], ["Si", 0.5, 0.5, 0.2263], ["Si", 0.6667, 0.8333, 0.2263], ["Si", 0.5, 1.0, 0.2263], ["Si", 0.6667, 0.3333, 0.2263], ["Si", 0.8333, 0.6667, 0.2263], ["Si", 0.8333, 0.1667, 0.2263], ["C", 0.1667, 0.6667, 0.2404], ["C", 0.3333, 0.0, 0.2404], ["C", 0.1667, 0.1667, 0.2404], ["C", 0.3333, 0.5, 0.2404], ["C", 0.5, 0.8333, 0.2404], ["C", 0.5, 0.3333, 0.2404], ["C", 0.6667, 0.6667, 0.2404], ["C", 0.8333, 0.0, 0.2404], ["C", 0.6667, 0.1667, 0.2404], ["C", 0.8333, 0.5, 0.2404], ["C", 0.0, 0.8333, 0.2404], ["C", 0.0, 0.3333, 0.2404], ["H", 0.1667, 0.6667, 0.2645], ["H", 0.3333, 0.0, 0.2645], ["H", 0.1667, 0.1667, 0.2645], ["H", 0.3333, 0.5, 0.2645], ["H", 0.5, 0.8333, 0.2645], ["H", 0.5, 0.3333, 0.2645], ["H", 0.6667, 0.6667, 0.2645], ["H", 0.8333, 0.0, 0.2645], ["H", 0.6667, 0.1667, 0.2645], ["H", 0.8333, 0.5, 0.2645], ["H", 0.0, 0.8333, 0.2645], ["H", 0.0, 0.3333, 0.2645], ["Ga", 0.9754, 0.6816, 0.9354], ["O", 0.7884, 0.517, 0.7547], ["O", 0.1518, 0.1296, 0.7513], ["O", 0.6335, 0.7819, 0.803], ["O", 0.3039, 0.6671, 0.9612], ["O", 0.5572, 0.1186, 0.8631], ["Ga", 0.2898, 0.2958, 0.7713], ["Al", 0.4928, 0.8347, 0.6758], ["O", 0.6111, 0.7193, 0.9091], ["Al", 0.973, 0.5305, 0.8343], ["Al", 0.218, 0.7853, 0.8266], ["O", 0.5394, 0.86, 0.7535], ["O", 0.2766, 0.4924, 0.9124], ["Ga", 0.7169, 0.3397, 0.7755], ["O", 0.0581, 0.0026, 0.8586], ["O", 0.9783, 0.4681, 0.6531], ["O", 0.5503, 0.2508, 0.804], ["Al", 0.1276, 0.4923, 0.9382], ["Al", 0.6366, 0.4114, 0.8242], ["O", 0.4278, 0.3337, 0.9051], ["Al", 0.6903, 0.914, 0.9008], ["O", 0.1724, 0.4887, 0.6969], ["Al", 0.428, 0.0694, 0.8284], ["Ga", 0.1318, 0.9844, 0.7801], ["Al", 0.6974, 0.0629, 0.8374], ["Ga", 0.5304, 0.5978, 0.7823], ["O", 0.611, 0.2567, 0.9148], ["Ga", 0.8275, 0.4856, 0.6784], ["O", 0.0194, 0.8514, 0.7493], ["O", 0.1619, 0.5832, 0.8293], ["O", 0.9924, 0.9997, 0.6507], ["Al", 0.8354, 0.0034, 0.6746], ["O", 0.636, 0.416, 0.8633], ["O", 0.1319, 0.3327, 0.9616], ["O", 0.6299, 0.0316, 0.9108], ["Al", 0.9701, 0.6684, 0.7421], ["O", 0.1521, 0.3152, 0.6525], ["Al", 0.9611, 0.8363, 0.8379], ["O", 0.4688, 0.9708, 0.6525], ["O", 0.0305, 0.7199, 0.8329], ["O", 0.4796, 0.4041, 0.7594], ["O", 0.1539, 0.0068, 0.6962], ["O", 0.8401, 0.3246, 0.6986], ["O", 0.5014, 0.0011, 0.9638], ["O", 0.4831, 0.4818, 0.653], ["O", 0.3317, 0.3319, 0.6963], ["O", 0.8026, 0.7214, 0.8588], ["Ga", 0.8758, 0.3158, 0.8861], ["Ga", 0.6286, 0.7184, 0.8416], ["Al", 0.6454, 0.1428, 0.942], ["O", 0.2571, 0.9419, 0.8037], ["Ga", 0.2799, 0.4954, 0.8325], ["O", 0.9532, 0.9056, 0.8037], ["Ga", 0.3614, 0.5196, 0.6821], ["O", 0.6422, 0.6724, 0.7473], ["Al", 0.6898, 0.6729, 0.9419], ["O", 0.6553, 0.4613, 0.7008], ["O", 0.7825, 0.5983, 0.9167], ["O", 0.9101, 0.4994, 0.8727], ["O", 0.8469, 0.6875, 0.9653], ["O", 0.7877, 0.0765, 0.8013], ["O", 0.4859, 0.1474, 0.6968], ["O", 0.1768, 0.8472, 0.9637], ["O", 0.0189, 0.0352, 0.9631], ["Al", 0.2647, 0.3329, 0.8982], ["O", 0.8163, 0.4422, 0.8121], ["O", 0.3419, 0.1773, 0.9625], ["Al", 0.7843, 0.5656, 0.879], ["O", 0.3318, 0.8884, 0.8545], ["O", 0.8544, 0.662, 0.6523], ["O", 0.8571, 0.1649, 0.6528], ["O", 0.669, 0.9862, 0.6991], ["Al", 0.2946, 0.8042, 0.9357], ["O", 0.0374, 0.8694, 0.9168], ["Ga", 0.8098, 0.9282, 0.7862], ["O", 0.5436, 0.5029, 0.9611], ["Ga", 0.4947, 0.3233, 0.6782], ["O", 0.3644, 0.1697, 0.8537], ["O", 0.2158, 0.1736, 0.8044], ["O", 0.832, 0.9622, 0.7465], ["Ga", 0.2017, 0.0168, 0.9386], ["O", 0.4021, 0.7909, 0.9052], ["O", 0.8175, 0.1563, 0.962], ["Al", 0.6468, 0.8289, 0.7275], ["O", 0.1659, 0.8566, 0.653], ["O", 0.5948, 0.5441, 0.8172], ["O", 0.6619, 0.3487, 0.6522], ["O", 0.8606, 0.8713, 0.6979], ["O", 0.3323, 0.9783, 0.9164], ["O", 0.5354, 0.9995, 0.8136], ["Al", 0.173, 0.1769, 0.6779], ["O", 0.3647, 0.67, 0.6523], ["Al", 0.5126, 0.2501, 0.8808], ["Ga", 0.6131, 0.0153, 0.7761], ["Ga", 0.6632, 0.16, 0.7082], ["O", 0.6706, 0.8667, 0.6518], ["O", 0.3265, 0.4774, 0.7933], ["O", 0.1125, 0.6392, 0.7499], ["Ga", 0.1905, 0.6584, 0.7128], ["O", 0.6734, 0.9057, 0.8605], ["O", 0.6711, 0.1831, 0.7523], ["O", 0.2181, 0.3273, 0.8584], ["Al", 0.4263, 0.6471, 0.8972], ["O", 0.0055, 0.1552, 0.6971], ["O", 0.4364, 0.6164, 0.8579], ["O", 0.9877, 0.3223, 0.9169], ["O", 0.1226, 0.6524, 0.9207], ["O", 0.5011, 0.7012, 0.7006], ["O", 0.3244, 0.1607, 0.6527], ["Al", 0.3227, 0.9858, 0.6794], ["O", 0.8485, 0.2192, 0.853], ["O", 0.3311, 0.834, 0.6976], ["O", 0.1424, 0.1605, 0.9136], ["O", 0.6537, 0.303, 0.966], ["O", 0.6744, 0.8077, 0.9631], ["O", 0.8716, 0.0135, 0.9116], ["Al", 0.9807, 0.1649, 0.9401], ["Al", 0.2074, 0.1675, 0.8425], ["Al", 0.0007, 0.3284, 0.6786], ["O", 0.9942, 0.5009, 0.964], ["Al", 0.9994, 0.9985, 0.7259], ["O", 0.974, 0.6588, 0.7014], ["Ga", 0.5184, 0.3281, 0.9414], ["Al", 0.0107, 0.9933, 0.8967], ["Ga", 0.9909, 0.8249, 0.6766], ["Al", 0.4448, 0.9597, 0.8872], ["Al", 0.6334, 0.5108, 0.7361]]}, "definitions": "The barrier for holes is the channel's valence edge less the insulator's, and that for electrons is the insulator's conduction edge less the channel's. By our own rule, the glass's valence edge passes over one filled level for every 20 anions, which in oxides usually puts it 0.2 to 0.7 eV under the highest, and with nitrogen can put it further. Its conduction edge passes over up to as many empty levels that are spread over fewer than ten atoms.", "run_times": ["r²SCAN and HSE06 on the channel's crystal (8 atoms): 8 s on 16 vCPUs (Intel Xeon).", "melt, quench and vibrations of the glass with PET-MAD, 6 runs (125 atoms): 2,132 to 4,314 s each on 4 vCPUs (AMD EPYC).", "r²SCAN relaxation of the glass in the DFT code, 6 runs (125 atoms): 94 to 353 s each on 16 vCPUs (AMD EPYC, Intel Xeon).", "levels of the glass in the DFT code, once with HSE06 and twice with dielectric-dependent PBE0, 6 runs (125 atoms): 272 to 484 s each on 16 vCPUs (AMD EPYC, Intel Xeon).", "melt and quench of the insulator on the channel with PET-MAD, 10 runs (295 atoms): 726 to 2,389 s each on 16 vCPUs (AMD EPYC, Intel Xeon).", "r²SCAN relaxation of the stack in the DFT code, 10 runs (391 atoms): 190 to 354 s each on 16 vCPUs (Intel Xeon)."]}